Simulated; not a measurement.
{"formula": "La2NiRhSi4", "space_group": "Amm2", "property": "Bader charges", "method": {"name": "r²SCAN, with Bader's analysis of the density", "program": "our DFT code", "known_error": "In our tests on over 100 crystals, our DFT code's and VASP's mean charges of an element differed by 0.01 e in the median, and by about 0.3 e at most, in perchlorates, where our DFT code's match a calculation with all the electrons."}, "notes": ["Sites are numbered by element in the order of the structure's list, and are given only where an element's atoms differ by 0.05 e or more.", "A Bader charge is not an oxidation state: in a salt it's usually smaller, and in an alloy it also counts how the atoms share the space.", "Our own script averages the atoms' charges, and gives any maximum of the density on a bond between two like atoms of a non-metal or metalloid to those atoms.", "Electrons between the atoms, as in an electride, count as an atom's unless the density has a maximum there."], "caution": "The crystal's structure or ground state is in some doubt; see the notes after the results.", "structure": {"cell": {"a": 4.103, "b": 4.229, "c": 17.149}, "sites": [["La", "2a", 0, 0, 0], ["La", "2b", 0.5, 0, 0.2071], ["Ni", "2a", 0, 0, 0.3532], ["Rh", "2b", 0.5, 0, 0.854], ["Si", "2a", 0, 0, 0.6408], ["Si", "2a", 0, 0, 0.7859], ["Si", "2b", 0.5, 0, 0.4211], ["Si", "2b", 0.5, 0, 0.5663]], "relaxed_in": "r²SCAN", "starting_structure": "a calculated one from the Open Quantum Materials Database"}, "values": {"mean_charges_e": {"La": 1.47, "Ni": -0.33, "Rh": -1.12, "Si": -0.37}, "charges_of_unlike_sites_e": {"Si1": -0.82, "Si2": 0.11, "Si3": 0.04, "Si4": -0.8}, "mean_basin_volumes_Å3": {"La": 20.9, "Ni": 14.2, "Rh": 19.7, "Si": 18.3}}, "ground_state": {"method": "r²SCAN", "program": "our DFT code", "energy_above_hull_meV_per_atom": 51, "magnetic_order": "ferromagnetic", "kind_of_order_is_decided_in_this_method": false}, "notes_on_the_results": {"notes": ["The remaining notes are on the crystal's structure and ground state.", "The magnetic order is undecided, since the lowest states are too close to rank with confidence. DFT often gives a metal weak moments that the real one lacks, so this one's may not be real."]}, "run_times": {"this_property": ["Our DFT code, r²SCAN single point with Bader charges (8 atoms, 576 k-points, spin-polarised): 52 s on 16 vCPUs (AMD EPYC)."]}}